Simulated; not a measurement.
{"formula": "Sr3B6O11F2", "space_group": "P2_1", "property": "point defect", "of": {"defect": "O on F's site", "site": ["F", "2a", 0.3357, 0.4404, 0.9021]}, "method": {"name": "r²SCAN supercell at one k-point, searched from several starting structures in PBEsol, corrected for its size, and set against HSE06's band edges", "program": "VASP 6.6.1, with our DFT code for the band edges and the permittivity, and pydefect 0.10.1 for the correction"}, "notes": ["The remaining notes are on the crystal's structure and ground state.", "The gap in r²SCAN is typically 20 to 30% too narrow, by our tests."], "caution": "Some of these results are doubtful; see the notes after them.", "structure": {"cell": {"a": 6.386, "b": 8.251, "c": 9.391, "beta": 101.55}, "sites": [["Sr", "2a", 0.0192, 0, 0.2369], ["Sr", "2a", 0.4354, 0.6391, 0.4683], ["Sr", "2a", 0.4536, 0.1555, 0.9474], ["B", "2a", 0.0094, 0.3154, 0.4439], ["B", "2a", 0.0698, 0.6382, 0.1436], ["B", "2a", 0.1044, 0.8607, 0.9369], ["B", "2a", 0.1078, 0.0988, 0.6272], ["B", "2a", 0.27, 0.3782, 0.2101], ["B", "2a", 0.3289, 0.8543, 0.7334], ["O", "2a", 0.0135, 0.1935, 0.7277], ["O", "2a", 0.0518, 0.4772, 0.4487], ["O", "2a", 0.0779, 0.0367, 0.9571], ["O", "2a", 0.0881, 0.292, 0.1628], ["O", "2a", 0.136, 0.7843, 0.079], ["O", "2a", 0.1622, 0.2111, 0.5148], ["O", "2a", 0.1809, 0.7518, 0.6281], ["O", "2a", 0.2726, 0.5435, 0.2003], ["O", "2a", 0.2959, 0.8265, 0.8785], ["O", "2a", 0.3075, 0.0237, 0.692], ["O", "2a", 0.4518, 0.295, 0.2727], ["F", "2a", 0.3357, 0.4404, 0.9021], ["F", "2a", 0.3722, 0.9209, 0.3884]], "relaxed_in": "r²SCAN", "starting_structure": "a measured one from the Crystallography Open Database"}, "values": {"host_band_gap_eV": 7.24, "stable_charges": null, "transition_levels": [{"charges": "+2/+1", "above_valence_band_eV": null, "below_conduction_band_eV": null}, {"charges": "+1/0", "above_valence_band_eV": null, "below_conduction_band_eV": null}, {"charges": "0/-1", "above_valence_band_eV": 2.09, "below_conduction_band_eV": 5.15}], "formation_energy_with_fermi_level_at_valence_band_top_eV": {"+2": null, "+1": null, "0": 1.78, "-1": 3.87}, "formation_energy_with_fermi_level_in_mid_gap_eV": 0.25, "growth_for_these_energies": {"favours_the_defect": "most", "chemical_potentials_from_elements_at_0_K_eV": {"O": -1.1, "F": -3.44}, "in_equilibrium_with": ["O₂ gas at 1000 K and 1 bar", "solid SrB₂O₄ (structure by analogy)"]}, "opposite_growth": {"chemical_potentials_from_elements_at_0_K_eV": {"O": -4.33, "F": -4.89}, "in_equilibrium_with": ["solid SrF₂ from the Materials Project", "solid SrB₄O₇ from the Materials Project", "solid B₆O from the Materials Project"], "adds_to_formation_energy_eV": 1.78}, "unpaired_electrons": {"+2": 1, "+1": null, "0": 1, "-1": 0}, "capture_of_a_carrier": {"charge_before": 0, "captures": "electron", "zero_phonon_line_eV": 5.15, "relaxation_energy_eV": 2.23, "mean_phonon_energy_meV": null, "huang_rhys_factor": null, "classical_barrier_to_nonradiative_capture_eV": null, "emission_peak_if_radiative_eV": 2.92, "emission_width_at_300_K_eV": null}}, "ground_state": {"method": "r²SCAN", "program": "our DFT code", "energy_above_hull_meV_per_atom": 0, "magnetic_order": "none"}, "notes_on_the_results": {"notes": ["Charges from +3 to −1 were calculated, in a supercell of 88 atoms whose images lie 10.2 Å apart. There, at one mean-value k-point, away from Γ, VASP relaxed about 36 defect structures with PBEsol, and then, with r²SCAN, the best at each charge that the defect held. A relaxation stops, often at its first step in the second functional, once it is predicted to gain under 4 meV more in the first or 8 meV in the second, and that gain is counted. One that runs out of steps may have up to 50 meV left. The size correction (after Kumagai and Oba) uses a static permittivity of 7.3 to 8.6 by axis. Of two sites it is on the one that is lowest at a charge of −1, by 0.02 eV in PBEsol. Its other charges were started only there, and on another site its levels may differ.", "Aligned by the mean electrostatic potential, HSE06's valence-band top lies 0.88 eV below r²SCAN's, and its conduction-band bottom 0.27 eV above r²SCAN's, whose gap is 6.10 eV with the supercell's settings. Unless it is said below, a deep level stays put while those edges move, so its depth changes by that edge's shift.", "At a charge of −1, it has 1 B at 1.46 Å, 3 Sr at 2.40 to 2.58 Å and 1 O at 2.83 Å, where F had 3 Sr at 2.43 to 2.49 Å and 1 O at 2.95 Å, and lies 1.0 Å off the site. At a charge of 0, with one unpaired electron and 95% of the atoms' spin on one O, it has 3 Sr at 2.49 to 2.56 Å, 2 O at 2.95 to 3.01 Å and 1 B at 2.99 Å, where F had 3 Sr at 2.43 to 2.49 Å, 2 O at 2.95 to 3.03 Å and 1 B at 3.05 Å. At a charge of +1, it has 1 O at 1.49 Å and 2 Sr at 2.40 to 2.49 Å, where F had 3 Sr at 2.43 to 2.49 Å and 1 O at 2.95 Å (of which 1 Sr is now 4.03 Å away), and lies 1.4 Å off the site. At a charge of +2, with one unpaired electron and 84% of the atoms' spin on two O, it has 1 O at 1.36 Å and 1 Sr at 2.46 Å, where F had 3 Sr at 2.43 to 2.49 Å and 1 O at 2.95 Å (of which 2 Sr are now 2.84 to 3.50 Å away and 1 O is now 3.52 Å away), and lies 1.2 Å off the site, and one O atom has moved 0.8 Å towards the defect's site.", "At a charge of 0 the defect can capture an electron from the conduction-band bottom, which frees 5.15 eV. The atoms then move, and give 2.23 eV to phonons, so the emission peaks at 2.92 eV. Of that relaxation, 0.55 eV is the correction for the cell's size, mostly for the ions' polarisation beyond it. The motion and its forces are only those within the cell. By the forces that set off that motion, the phonons' mean energy is 34 meV, and so the Huang–Rhys factor is 66. That makes the band 0.64 eV wide at half its height in the cold, and 0.85 eV at 300 K. The two states' parabolas cross 0.96 eV up, which is the classical barrier to capture without light. Any error in HSE06's gap passes into these energies. The final charge also has a metastable structure, and it wasn't tested whether the atoms would pass through that. If they do, the relaxation energy includes the further fall from it, and one pair of parabolas doesn't describe the move. So the phonons' energy, the Huang–Rhys factor, the width and the barrier are in doubt. The electron is taken from its band's edge, though by this method it first traps itself in this crystal, by perhaps 1.57 eV, which would lower the zero-phonon line by as much. In our tests in GaN, this method's emission peaks were 0.15 to 0.9 eV too low.", "F₂ and O₂ are taken as no richer than at 1000 K and 1 bar, and all else is at 0 K. With the Fermi level less than 3.37 eV below the conduction-band bottom its energy is below zero, so it would form until it had pushed the Fermi level back.", "By this method, the last hole at a charge of +2 is bound hardly more deeply, if at all, than one that traps itself in the perfect crystal, which gains 1.10 eV with its self-interaction avoided. So it may belong or pass to the host, and that charge may not be stable. Only the nearest neighbours are listed, so longer bonds may be left out. HSE06 often makes so wide a gap too narrow, by a few tenths of an eV or, in the widest, by over 2 eV, so levels may lie further from one edge or both than is given, and one just inside the true gap may be missed. The edges' error also passes into the formation energies of charged states, and of those with a shallow or localised carrier.", "At positive charges the search also started with this O bonded to a neighbouring atom. The sites were compared without such starts, which only the reported one had. Where that left a charge with several likely forms, r²SCAN relaxed each, and chose among them. A lower form that none of the starts leads to isn't ruled out.", "With two or more holes, this defect may have a lower structure than the search found, since the atoms around it can then bond or move in more ways than were tried. So the values that this is likeliest to change aren't given, and the others are for the structures that were found."], "on_the_method": {"known_error": "This sort of defect wasn't checked systematically, but donors' levels deeper than 0.1 eV were 0.4 eV from measured ones on average, and anion vacancies' 0.6 eV; formation energies were 0.5 eV off for Schottky and Frenkel pairs, nearly all in halides, and a like calculation of neutral oxygen vacancies was 0.8 eV off."}}, "run_times": {"this_property": ["Our DFT code, r²SCAN single point (44 atoms, 24 k-points): 37 s on 4 vCPUs (Intel Xeon 6975P-C).", "Our DFT code, HSE06 single point (44 atoms, 12 k-points): 64 s on 16 vCPUs (AMD EPYC).", "Our DFT code, r²SCAN single point with band energies (44 atoms, 36 k-points, bands at 4 k-points): 10 s on 16 vCPUs (AMD EPYC).", "Our DFT code, r²SCAN DFPT Γ-point phonons, permittivity and Born charges with their ground state (44 atoms, 24 k-points, further k-points of its own for the field's response): 3.6 min on 16 vCPUs (AMD EPYC).", "pydefect, finite-size charge corrections, 36 runs: 2 to 10 s each on 4 vCPUs, summing to 1.8 min.", "Its runs, timed or not, include those on the perfect crystal, and any on an element, but not those behind its hull of competing phases."]}}